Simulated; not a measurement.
{"formula": "Zr2Ti", "space_group": "Cmcm", "property": "Bader charges", "method": {"name": "r²SCAN, with Bader's analysis of the density", "program": "our DFT code", "known_error": "In our tests on over 100 crystals, our DFT code's and VASP's mean charges of an element differed by 0.01 e in the median, and by about 0.3 e at most, in perchlorates, where our DFT code's match a calculation with all the electrons."}, "notes": ["Sites are numbered by element in the order of the structure's list, and are given only where an element's atoms differ by 0.05 e or more.", "A Bader charge is not an oxidation state: in a salt it's usually smaller, and in an alloy it also counts how the atoms share the space.", "Our own script averages the atoms' charges, and gives any maximum of the density on a bond between two like atoms of a non-metal or metalloid to those atoms.", "Electrons between the atoms, as in an electride, count as an atom's unless the density has a maximum there."], "caution": "The crystal's structure or ground state is in some doubt; see the notes after the results.", "structure": {"cell": {"a": 3.18, "b": 16.305, "c": 4.972}, "sites": [["Zr", "4c", 0, 0.1018, 0.25], ["Zr", "4c", 0, 0.7798, 0.25], ["Ti", "4c", 0, 0.4464, 0.25]], "relaxed_in": "r²SCAN", "starting_structure": "a calculated one from the Open Quantum Materials Database"}, "values": {"mean_charges_e": {"Zr": 0.0, "Ti": -0.01}, "charges_of_unlike_sites_e": {"Zr1": 0.21, "Zr2": -0.2}, "mean_basin_volumes_Å3": {"Zr": 22.9, "Ti": 18.7}}, "ground_state": {"method": "r²SCAN", "program": "our DFT code", "energy_above_hull_meV_per_atom": 48, "magnetic_order": "antiferromagnetic", "kind_of_order_is_decided_in_this_method": false}, "notes_on_the_results": {"notes": ["The remaining notes are on the crystal's structure and ground state.", "The magnetic order is undecided, since the lowest states are too close to rank with confidence. Only some starts reach its moments, and DFT often gives such a metal moments that the real one lacks, so this one's may not be real."]}, "run_times": {"this_property": ["Our DFT code, r²SCAN single point with Bader charges (12 atoms, 400 k-points, spin-polarised): 60 s on 16 vCPUs (AMD EPYC)."]}}